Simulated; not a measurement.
{"formula": "Hg2ZnO3", "space_group": "Cmc2_1", "property": "electronic permittivity and Born charges", "method": {"name": "HSE06 perturbation theory, with the ions held, on the structure from r²SCAN", "program": "dft", "known_error": "In our tests of HSE06 on 19 crystals without moments, the electronic permittivity was typically 2% from the measured one, and at worst 35% too low."}, "notes": ["HSE06, or a U, can also open a gap in a crystal that is really a metal, and an insulator's response then doesn't apply to it."], "caution": "The crystal's structure or ground state is in some doubt; see the notes after the results.", "values": {"electronic_permittivity": null, "refractive_index": null, "principal_refractive_indices": null, "birefringence": null, "reflectance_below_the_gap": null, "electronic_polarisability_Å3_per_formula_unit": null, "electronic_permittivity_tensor": null, "born_charges_e": null}, "structure": {"cell": {"a": 10.633, "b": 6.261, "c": 5.542}, "sites": [["Hg", "8b", 0.161, 0.1674, 0], ["Zn", "4a", 0, 0.3431, 0.484], ["O", "4a", 0, 0.3736, 0.1298], ["O", "8b", 0.1503, 0.1827, 0.5757]], "relaxed_in": "r²SCAN", "starting_structure": "a calculated one from the Alexandria database"}, "ground_state": {"method": "r²SCAN", "program": "dft", "energy_above_hull_meV_per_atom": 115, "magnetic_order": "none"}, "notes_on_the_results": {"notes": ["No permittivity is given. The response's own run in HSE06 ended with no gap, or almost none. It had only one start, so its state needn't be the lowest.", "The crystal has no gap in r²SCAN, and a separate run found one of 0.05 eV in HSE06. Band gap in HSE06, with spin–orbit coupling: none, or under 0.05 eV, against 0.05 eV without it.", "The remaining notes are on the crystal's structure and ground state.", "The ground state's bands, in r²SCAN, touch or overlap only slightly, and that functional can close a real gap."]}, "run_times": {"this_property": ["HSE06 single point (12 atoms, 48 k-points): 81 s on 16 vCPUs (AMD EPYC)."]}}